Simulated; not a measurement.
{"material": "amorphous Ge₁₉Se₇₂S₉", "nominal_atomic_percent": {"Ge": 19.0, "S": 9.0, "Se": 72.0}, "how_its_cells_were_made": "A learned potential (a NEP) cooled 6 melts of about 100 atoms (starting temperature 1200 K) at 0.7 K/ps, under 0.3 GPa, and another, PET-MAD, annealed them. VASP, in r²SCAN+rVV10 without spin, then relaxed each glass's atoms and volume at 0 K. The melts were cooled under a load, which was chosen to bring six trial glasses near their measured densities. So fast a quench leaves more disorder than a real glass has, and the composition may really crystallise or unmix.", "cell": "Number 6 of 6. One cell's values scatter about the glass's.", "atoms_in_the_cell": {"Ge": 19, "S": 9, "Se": 72}, "structure": {"method": "A learned potential's quench, last relaxed in r²SCAN+rVV10 by our DFT code.", "cubic_cell_side_angstrom": 14.466, "positions_angstrom": {"Ge": [[3.78, 2.69, 7.58], [3.3, 5.61, 9.32], [9.61, 0.4, 3.56], [5.95, 14.34, 6.9], [6.76, 10.24, 1.27], [11.68, 5.76, 7.16], [5.96, 8.17, 3.91], [9.56, 13.03, 6.71], [9.05, 10.29, 13.14], [2.82, 2.73, 2.46], [1.2, 0.25, 1.87], [13.94, 5.73, 14.01], [12.36, 0.59, 5.93], [12.74, 11.93, 7.59], [0.0, 11.53, 2.09], [7.99, 5.87, 5.67], [3.62, 8.2, 11.56], [0.31, 6.77, 2.87], [4.81, 11.17, 8.26]], "S": [[12.81, 12.9, 1.45], [10.65, 0.39, 7.37], [7.73, 9.1, 2.93], [3.61, 4.92, 7.23], [7.79, 12.25, 1.23], [14.06, 3.7, 5.78], [13.88, 1.54, 11.67], [13.93, 5.33, 6.99], [14.13, 3.52, 11.3]], "Se": [[10.48, 6.58, 13.22], [10.41, 7.65, 0.84], [4.55, 10.77, 1.9], [0.76, 7.38, 0.64], [13.2, 9.95, 3.35], [11.93, 1.08, 12.67], [0.64, 2.18, 3.14], [9.86, 12.01, 10.52], [12.64, 5.72, 3.01], [14.14, 9.95, 13.38], [10.54, 1.0, 10.77], [2.6, 2.18, 9.56], [4.29, 2.64, 4.3], [8.74, 6.77, 9.16], [0.24, 12.29, 10.62], [7.75, 1.55, 4.53], [1.6, 12.85, 3.28], [14.02, 9.97, 7.62], [11.38, 7.48, 5.58], [9.64, 2.9, 1.06], [7.5, 5.2, 7.98], [2.26, 5.64, 3.75], [6.05, 1.77, 13.16], [6.0, 8.43, 6.27], [9.56, 12.61, 4.38], [1.1, 6.49, 9.43], [13.31, 13.55, 9.29], [13.97, 1.9, 7.12], [1.02, 4.35, 12.85], [1.38, 10.88, 0.29], [11.01, 6.07, 9.43], [10.51, 11.03, 7.6], [4.0, 8.58, 2.65], [3.17, 4.94, 1.7], [9.89, 9.65, 11.02], [1.5, 11.09, 6.84], [3.92, 13.28, 7.56], [2.79, 1.56, 5.77], [9.35, 0.58, 1.15], [6.99, 9.2, 13.6], [12.64, 6.93, 12.39], [5.92, 5.44, 12.88], [7.67, 13.29, 8.17], [9.16, 12.61, 12.77], [13.27, 12.92, 5.5], [13.07, 11.68, 12.29], [5.91, 13.46, 0.98], [9.17, 2.9, 11.02], [7.48, 5.84, 0.18], [10.61, 9.96, 0.44], [3.8, 3.79, 10.77], [9.51, 4.32, 4.63], [3.99, 6.7, 13.42], [9.05, 8.0, 5.82], [6.7, 10.6, 6.88], [14.07, 14.21, 0.19], [3.02, 9.64, 8.0], [11.71, 1.54, 3.87], [12.9, 4.32, 1.12], [10.53, 3.76, 6.66], [6.09, 2.15, 7.62], [4.86, 7.39, 9.72], [3.16, 1.07, 0.8], [1.24, 8.02, 11.25], [0.46, 8.68, 4.26], [6.98, 2.12, 11.03], [6.25, 14.17, 4.56], [7.6, 4.03, 1.67], [3.9, 10.59, 11.79], [6.11, 5.81, 4.19], [5.61, 13.89, 13.18], [5.78, 10.96, 10.46]]}}, "density": {"method": "The volume that VASP's r²SCAN+rVV10 gave after the learned potential's quench.", "known_error": "It was about 4% under the measured density in 32 chalcogenide glasses and films.", "g_per_cm3": 4.03}, "thermal_conductivity": {"method": "Calculated by the harmonic theory of Allen and Feldman, in r²SCAN+rVV10 without spin, by our plane-wave PAW DFT code. That relaxed the cell's atoms again at its volume, to 0.003 eV/Å, and found its force constants by perturbation theory, at 300 eV and Γ. They were interpolated to 4×4×4 wavevectors, with the long-ranged forces of the Born charges. A mode's diffusivity sums its couplings to the others by the heat flux, and we gave that sum's delta function a Gaussian's standard deviation of 0.39 meV, which is four spacings of the lower half of the modes. The modes have Bose–Einstein statistics, and the structure is frozen at every temperature. Anharmonicity, the long free paths of sound waves, any electrons' heat and a film's interfaces are left out.", "known_error": "It usually reads low, and it failed its check on changes. For about 35 chalcogenide glasses and films at room temperature, it gave a median of about 0.75 of the measured value, and 0.6 to 1.15 for eight in ten. Most bulk selenides read about 0.7, as did Ge₂Sb₂Te₅, the best-measured film, while one laboratory's films and two Te-rich glasses mostly read high. It followed the changes among bulk Ge–Ga–Se glasses, but among like tellurides it did worse than assuming none. Other temperatures are unchecked, and many such glasses soften or crystallise below 600 K.", "at_300_k_w_per_m_k": 0.142, "along_x_y_and_z_at_300_k_w_per_m_k": [0.136, 0.159, 0.13], "by_temperature_w_per_m_k": {"100 K": 0.129, "150 K": 0.136, "200 K": 0.139, "250 K": 0.141, "300 K": 0.142, "400 K": 0.143, "500 K": 0.143, "600 K": 0.143}}, "dielectric_response": {"method": "Perturbation theory in r²SCAN+rVV10 by our DFT code, on one shifted k-point, with the ions' part from the harmonic modes at Γ. One soft mode can dominate that part in a cell.", "known_error": "These weren't checked against measurements, and defect levels in a quenched cell's gap can inflate them. In 99 chalcogenide cells the electronic constant was a median 6% above that of a method in VASP, and the static one 9%.", "electronic_dielectric_constant": 6.41, "static_dielectric_constant": 7.97, "mean_born_charges_e": {"Ge": 2.37, "S": -0.78, "Se": -0.53}}, "run_times": ["r²SCAN+rVV10 relaxation, perturbation theory with a field and Allen–Feldman sums in our DFT code (100 atoms): 1,220 s on 16 vCPUs (AMD EPYC)."]}